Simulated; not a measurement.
{"formula": "Pb", "space_group": "Fm-3m", "property": "surface energy and work function", "of": {"face": "(1 1 0)", "termination": "half a plane of Pb, with Pb at 1.77 Å beneath it as cut"}, "method": {"name": "r²SCAN on a slab", "program": "dft", "known_error": "In our r²SCAN tests, work functions were 0.2 eV too low on average and up to 0.7 (37 faces of 16 crystals), and five elements' mean surface energies within 21% of measurement; compounds' are untested."}, "notes": ["The surface stress is rough: in our test on one face of a metal, it went from 0.8 to 1.9 N/m with the mesh and the thickness.", "The cut leaves half of one plane on each side, and a face that ends in a whole plane can have very different values. The measurements needn't be of this ending.", "The cut breaks 34.0 Pb–Pb (3.53 Å) bonds per nm², for the two new faces together.", "The slab is bare and stoichiometric. A learned potential (PET-OMat) chose its cut and starting positions, from which r²SCAN relaxed it. A reconstruction may have been missed, and no other thickness was tried.", "The values leave out spin–orbit coupling."], "caution": "Some of these results are doubtful; see the notes after them.", "values": {"surface_energy_J_per_m2": 0.35, "work_function_eV": 3.73, "tensile_surface_stress_averaged_over_directions_N_per_m": 0.2, "outer_atoms_move_out_from_slab_middle_A": {"Pb": -0.3}}, "measured": ["The measured work function is 4.25 eV, on a polycrystal (quoted by Tran et al., arXiv:1902.07811, 2019).", "A measured value depends on the face, and on how clean and flat the surface was.", "Measured on Pb (Fm-3m): mean surface energy 0.61 J/m².", "Measured on Pb (Fm-3m): mean surface energy 0.56 J/m² (generally measured just below melting point).", "Measured on Pb (fcc, Fm-3m): mean surface energy 0.56 J/m².", "Measured on Pb (Fm-3m): work function 4.14 eV (photoelectric).", "Measured on Pb (Fm-3m): work function 4.25 eV.", "Measured on Pb (fcc, Fm-3m): work function 4.25 eV (photoelectric emission)."], "structure": {"cell": {"a": 4.996}, "sites": [["Pb", "4a", 0, 0, 0]], "relaxed_in": "r²SCAN", "starting_structure": "a measured one from the Crystallography Open Database", "slab": {"atoms": 18, "thickness_A": 15.9, "surface_cell": {"a": 3.53, "b": 9.99, "gamma": 90.0}}}, "ground_state": {"method": "r²SCAN", "program": "dft", "energy_above_hull_meV_per_atom": 0, "magnetic_order": "none"}, "notes_on_the_results": {"notes": ["The atoms of so soft a crystal can stay where the learned potential left them, with forces under the limit, so the outer atoms' moves are unsure.", "Another cut of this face gives 0.34 J/m²."]}, "run_times": {"this_property": ["The learned potential PET-OMat, first guess at the structure, which DFT may not use (1 atom): 8 s on 4 vCPUs (AMD EPYC).", "The learned potential PET-OMat, screening and relaxations of candidate slabs, 3 runs (at most 112 atoms): from 22 s (1 face) to 30 s (7 faces) on 16 vCPUs (AMD EPYC), summing to 76 s.", "r²SCAN relaxation in a fixed cell, 2 runs (121 k-points, cell with vacuum, 4 steps): 11 s (5 atoms) and 22 s (6 atoms) on 4 vCPUs (AMD EPYC).", "r²SCAN relaxation in a fixed cell, 2 runs (cell with vacuum, 4 steps): 11 s (9 atoms, 88 k-points) and 29 s (18 atoms, 44 k-points) on 16 vCPUs (AMD EPYC).", "r²SCAN single point, 6 runs: from 11 s (5 atoms, 256 k-points, cell with vacuum) to 44 s (1 atom, 6,512 k-points) on 4 vCPUs (AMD EPYC), summing to 2.7 min.", "r²SCAN single point, 2 runs: 21 s (2 atoms, 3,552 k-points) and 30 s (18 atoms, 96 k-points, cell with vacuum) on 16 vCPUs (AMD EPYC).", "Together these used 58 vCPU-minutes.", "These runs were for 4 cuts of its faces together."]}}